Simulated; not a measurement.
{"formula": "Er2SiO4S", "space_group": "Cmce", "property": "effective masses", "method": {"name": "r²SCAN without spin–orbit coupling or phonons, as the bare bands' conductivity masses, averaged over each edge's carriers at 300 K", "program": "Our DFT code and BoltzTraP2 26.3.1", "known_error": "We have no test with 4f electrons in the core, and in our tests against HSE06 with spin–orbit coupling, r²SCAN's mean masses were 8% off for the electrons of 12 semiconductors and 13% off for the holes of nine, which were mostly too light."}, "notes": ["A carrier's mass is the harmonic mean over directions.", "The distance to the next band is the least at one k-point, among the states within 0.1 eV of the edge.", "Real 4f levels, which are left out, can lie within the gap, and then take the place of a band edge.", "Coordinates of k are in the reciprocal axes of the conventional cell.", "The remaining notes are on the crystal's structure and ground state.", "Er is calculated as trivalent, with its 4f electrons held in the core, so their moment and levels are left out. Its PAW file is pslibrary's, regenerated with an added f projector that was set by agreement with VASP.", "The gap in r²SCAN is usually too narrow, but the 4f levels that are left out, above all Pr's and Tb's, can really lie inside a wide gap, and make the real one narrower still."], "values": {"electron_mass_mₑ": 2.2, "electron_masses_by_direction_mₑ": {"along a": 2.1, "along b": 2.1, "along c": 2.6}, "electron_density_of_states_mass_mₑ": 2.1, "effective_density_of_conduction_states_at_300_K_per_cm3": 7.6e+19, "conduction_bottom_at": "Γ", "distance_to_the_next_conduction_band_eV": 0.29, "hole_mass_mₑ": 0.78, "hole_masses_by_direction_mₑ": {"along c": 0.31, "along a": 1.8, "along b": 36}, "hole_density_of_states_mass_mₑ": 2.1, "effective_density_of_valence_states_at_300_K_per_cm3": 7.5e+19, "valence_top_at": "zone-boundary point k = (0, 1, 0)", "distance_to_the_next_valence_band_eV": 0.14}, "structure": {"cell": {"a": 10.639, "b": 12.254, "c": 6.8}, "sites": [["Er", "8e", 0.25, 0.0604, 0.25], ["Er", "8f", 0, 0.1727, 0.5222], ["Si", "8e", 0.25, 0.3138, 0.25], ["O", "16g", 0.1268, 0.2359, 0.2632], ["O", "16g", 0.225, 0.1063, 0.5638], ["S", "8f", 0, 0.0083, 0.2462]], "relaxed_in": "r²SCAN", "starting_structure": "a calculated one from the Materials Project"}, "ground_state": {"method": "r²SCAN", "program": "our DFT code", "energy_above_hull_meV_per_atom": 3, "magnetic_order_without_4f_moments": "none"}, "run_times": {"this_property": ["Our DFT code, r²SCAN single point with band energies, 6 runs (32 atoms, 24 k-points): from 13 s (bands at 27 k-points) to 56 s (bands at 320 k-points) on 16 vCPUs (AMD EPYC), summing to 3.6 min.", "BoltzTraP2, band interpolation and Boltzmann transport (32 atoms, 4 bands, 659 irreducible k-points): 11 s on 4 vCPUs (AMD EPYC).", "Together these used 59 vCPU-minutes."]}}